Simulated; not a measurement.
{"formula": "Zr4TiGa3", "space_group": "Pmm2", "property": "magnetic ground state among collinear orders", "method": {"name": "r²SCAN", "program": "dft", "known_error": "On metals with no moment on V to Ni or in an f shell in our tests, it told rightly whether a magnet has a net moment or is an antiferromagnet in 4 of 7, gave moments to 7 of 18 that have no magnetic order, and made weak magnets' moments several times too large. Its competing phases and elements may have used any of our builds. Put on one zero, their energies agreed within 0.13 meV per atom in nine of ten, but about one magnetic run in fifty ended in another state."}, "values": {"magnetic_order": "none", "kind_of_order_is_decided_in_this_method": true, "net_moment_μB_per_formula_unit": 0.0}, "structure": {"cell": {"a": 3.757, "b": 3.973, "c": 10.513}, "sites": [["Zr", "1a", 0, 0, 0], ["Zr", "1b", 0, 0.5, 0.2942], ["Zr", "1c", 0.5, 0, 0.4924], ["Zr", "1d", 0.5, 0.5, 0.7992], ["Ti", "1a", 0, 0, 0.7188], ["Ga", "1b", 0, 0.5, 0.5635], ["Ga", "1c", 0.5, 0, 0.2244], ["Ga", "1d", 0.5, 0.5, 0.0743]], "relaxed_in": "r²SCAN", "starting_structure": "a calculated one from the Alexandria database"}, "ground_state": {"method": "r²SCAN", "program": "dft", "energy_above_hull_meV_per_atom": 112}, "notes_on_the_results": {"notes": ["No lower state came from starting with parallel or opposed spins."]}}